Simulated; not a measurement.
{"material": "Mo(110) on Zr-ended CaZrO₃(010) (orthorhombic perovskite structure)", "family": "metal films on oxides and halides", "design": {"metal": "Mo(110)", "substrate": "CaZrO3(010):Zr"}, "interface": "Mo(110) on Zr-ended CaZrO₃(010) (orthorhombic perovskite structure)", "metal_structure": "bcc", "model": "A clean film on a clean face, at 0 K. It is strained to a common cell with at least six of its atoms to a layer, and never to a smaller one or a multiple of that, even where the two lattices match, so it usually meets the face at many different sites. The work of adhesion is the work to part them, or twice the metal's surface energy if that is less. The contact angle follows from it by the Young–Dupré equation.", "method": "r²SCAN+rVV10 with PAW at 450 eV, in the DFT code. The learned potential PET-MAD searched for the face's reconstruction and the film's placing, and DFT relaxed the lowest that it found, with the ceramic's lower half held and the film's outer layers rigid. There is no dipole correction. Each material's crystal and surface energy, and an insulator's band edges, were calculated once beforehand, and aren't among this design's timed runs.", "check_against_measurements": {"summary": "The work of adhesion was compared with published wetting, mostly read at second hand (Harding 1970, Ogino 1973, Li 1992, Gladkikh 2015, and others). Nearly all is of liquid drops, whose works were divided by 0.78, the median ratio of the liquids' measured tensions to the calculated surface energies. On 46 pairs, changes were 0.73 J/m² off, against 0.84 for predicting none, but changes of substrate alone were no better than predicting none, and Fe, Co and Ni on silica came out about 1 J/m² too low. So the least change is supported only for a change of metal. A single contact angle, fitted to all pairs, does better, at 0.60. Pairs that reacted in the laboratory were left out, though some are allowed here, such as Ti on MgO. The angle was not scored, and the height and the barrier are unchecked. Three pairs that were found later, on Y₂O₃ and BaTiO₃, were missed by 0.4 to 0.6 J/m², and leave those figures nearly as they are. Only 16 of the listed crystals were compared, so the rest are unchecked, as are films of Sb, Bi and compounds.", "properties": {"work of adhesion": {"bar": "missed, with an error in a change of 0.73 J/m² where at most 0.45 was allowed, and 73% of signs right where 80% were needed", "least_change_taken_as_resolved": "0.8 J/m²"}}, "failed": {"a work of adhesion's change between two substrates": "an error in a change of 0.68 J/m², against a bar of 0.45 and 0.60 for predicting no change"}}, "warnings": ["This face's ending names its highest atoms, or an ionic crystal's highest cation, which needn't make up its whole outer plane."], "work_of_adhesion_J_per_m2": 1.91, "work_to_part_J_per_m2": 1.91, "work_to_part_before_sides_relax_J_per_m2": 3.07, "work_to_part_by_PET_MAD_J_per_m2": 1.33, "given_back_as_sides_relax_J_per_m2": {"film": 0.28, "ceramic": 0.88}, "contact_angle_degrees": 116, "metal_surface_energy_J_per_m2": 3.37, "ceramic_surface_energy_mean_of_both_faces_J_per_m2": 1.48, "first_layer_above_highest_ceramic_atom_angstrom": 1.59, "first_layer_to_nearest_ceramic_atom": {"Mo–Ca": {"least_angstrom": 4.39, "mean_angstrom": 4.85, "film_atoms": 9, "film_atoms_near_the_least": 3, "near_means_within_angstrom": 0.35}, "Mo–O": {"least_angstrom": 2.04, "mean_angstrom": 2.6, "film_atoms": 9, "film_atoms_near_the_least": 6, "near_means_within_angstrom": 0.35}, "Mo–Zr": {"least_angstrom": 2.82, "mean_angstrom": 3.1, "film_atoms": 9, "film_atoms_near_the_least": 6, "near_means_within_angstrom": 0.35}}, "in_the_top_angstrom_of_a_cell_of_the_bare_face": "4 O and 2 Zr", "area_angstrom2": 64.1, "film_principal_strains": [0.0441, -0.0244], "angle_as_laid_between_film_shortest_in_plane_bond_and_face_shortest_repeat_degrees": 46.0, "k_mesh": [3, 3, 1], "electron_barrier_with_HSE06_edges_eV": 1.71, "ceramic_HSE06_gap_on_its_mesh_eV": 5.66, "barrier_range_over_the_middle_atoms_eV": 0.25, "barrier_definition": "The bulk's HSE06 conduction edge, lined up on the electrostatic potential at the slab's middle atoms, less the slab's r²SCAN+rVV10 Fermi level. The range is the span of those atoms' line-ups. That span is between single sites of a thin, relaxed slab, and isn't the mean's error. In 173 test designs the innermost atoms alone moved the mean by at most about 0.25 eV.", "bulk_HSE06_and_r2SCAN_edges_seconds_on_16_CPUs": 69, "crystals": ["CaZrO₃ is indexed in Pnma, with a = 5.755 Å, b = 7.991 Å, c = 5.565 Å, as DFT relaxed it. It started from the Crystallography Open Database's entry 1532747, which PET-MAD relaxed first."], "structure_relaxed_by_PET_MAD": {"cell_angstrom": [[5.565, 5.755, 0.0], [-5.565, 5.755, 0.0], [0.0, 0.0, 34.192]], "elements": ["Ca", "Ca", "Ca", "Ca", "O", "O", "O", "O", "O", "O", "O", "O", "Zr", "Zr", "Zr", "Zr", "O", "O", "O", "O", "Ca", "Ca", "Ca", "Ca", "O", "O", "O", "O", "O", "O", "O", "O", "Zr", "Zr", "Zr", "Zr", "O", "O", "O", "O", "Ca", "Ca", "Ca", "Ca", "O", "O", "O", "O", "O", "O", "O", "O", "Zr", "Zr", "Zr", "Zr", "O", "O", "O", "O", "Ca", "Ca", "Ca", "Ca", "O", "O", "O", "O", "O", "O", "O", "O", "Zr", "Zr", "Zr", "Zr", "O", "O", "O", "O", "Mo", "Mo", "Mo", "Mo", "Mo", "Mo", "Mo", "Mo", "Mo", "Mo", "Mo", "Mo", "Mo", "Mo", "Mo", "Mo", "Mo", "Mo", "Mo", "Mo", "Mo", "Mo", "Mo", "Mo", "Mo", "Mo", "Mo", "Mo", "Mo", "Mo", "Mo", "Mo", "Mo", "Mo", "Mo", "Mo"], "positions_angstrom": [[-2.648, 6.112, 5.663], [2.917, 6.112, 5.663], [-0.135, 3.235, 5.663], [-0.135, 8.99, 5.663], [-2.242, 8.337, 5.5], [-2.242, 2.582, 5.5], [5.023, 5.46, 5.5], [-0.542, 5.46, 5.5], [1.742, 4.65, 7.01], [-3.823, 4.65, 7.01], [1.04, 1.773, 7.01], [1.04, 7.528, 7.01], [2.763, 2.894, 7.43], [2.763, 8.65, 7.43], [-5.546, 5.772, 7.43], [0.019, 5.772, 7.43], [-1.744, 6.832, 7.862], [3.821, 6.832, 7.862], [-1.04, 9.709, 7.862], [-1.039, 3.954, 7.862], [2.85, 5.451, 9.476], [-2.714, 5.451, 9.476], [-0.068, 8.329, 9.476], [-0.068, 2.574, 9.476], [2.183, 3.121, 9.471], [2.183, 8.876, 9.471], [-4.966, 5.999, 9.471], [0.599, 5.999, 9.471], [-1.097, 9.783, 11.0], [-1.097, 4.028, 11.0], [-1.686, 6.906, 11.0], [3.879, 6.906, 11.0], [-5.562, 5.753, 11.458], [0.003, 5.753, 11.458], [2.779, 2.876, 11.458], [2.779, 8.631, 11.458], [1.096, 1.729, 11.929], [1.096, 7.484, 11.929], [1.687, 4.607, 11.929], [-3.878, 4.607, 11.929], [-2.842, 6.044, 13.457], [2.714, 6.044, 13.458], [0.057, 3.173, 13.466], [0.073, 8.924, 13.434], [-2.19, 8.402, 13.505], [-2.19, 2.623, 13.469], [4.97, 5.499, 13.497], [-0.591, 5.515, 13.48], [1.713, 4.626, 15.07], [-3.885, 4.615, 15.017], [1.077, 1.757, 15.069], [1.071, 7.493, 15.016], [2.794, 2.876, 15.483], [-2.806, 2.875, 15.451], [0.001, -0.007, 15.481], [-0.004, 5.759, 15.479], [-1.688, 6.916, 15.938], [3.881, 6.912, 15.898], [-1.118, 9.81, 16.033], [-1.118, 4.037, 15.863], [2.848, 5.491, 17.426], [-2.697, 5.419, 17.476], [-0.049, 8.289, 17.524], [-0.138, 2.6, 17.363], [2.119, 3.137, 17.563], [2.177, 8.841, 17.467], [-4.913, 6.049, 17.521], [0.605, 5.955, 17.51], [-1.169, 9.871, 19.02], [-1.174, 4.112, 18.828], [-1.642, 7.0, 18.846], [4.023, 7.02, 18.829], [-5.596, 5.691, 19.458], [-0.075, 5.683, 19.515], [2.839, 2.835, 19.443], [2.802, 8.564, 19.47], [1.295, 1.735, 20.496], [0.974, 7.556, 19.807], [1.718, 4.638, 20.125], [-3.805, 4.667, 19.823], [3.034, 12.856, 22.097], [1.856, 10.312, 21.897], [6.176, 13.544, 21.887], [1.2, 14.921, 21.956], [0.073, 12.366, 22.151], [4.378, 15.475, 22.104], [4.816, 11.033, 22.291], [-1.866, 14.164, 22.257], [2.444, 17.349, 21.968], [4.604, 13.268, 24.249], [3.35, 10.689, 24.29], [2.118, 8.119, 24.207], [2.749, 15.159, 24.174], [1.52, 12.598, 24.252], [0.27, 10.025, 24.183], [0.921, 17.112, 24.212], [-0.325, 14.525, 24.285], [-1.584, 11.924, 24.252], [3.057, 12.923, 26.469], [1.821, 10.365, 26.469], [6.149, 13.562, 26.469], [1.202, 14.841, 26.469], [-0.034, 12.283, 26.469], [4.294, 15.481, 26.469], [4.912, 11.004, 26.469], [-1.889, 14.202, 26.469], [2.439, 17.399, 26.469], [4.603, 13.242, 28.692], [3.367, 10.685, 28.692], [2.13, 8.127, 28.692], [2.748, 15.161, 28.692], [1.512, 12.603, 28.692], [0.275, 10.045, 28.692], [0.893, 17.079, 28.692], [-0.343, 14.522, 28.692], [-1.58, 11.964, 28.692]]}, "structure_relaxed_by_DFT": {"cell_angstrom": [[5.565, 5.755, 0.0], [-5.565, 5.755, 0.0], [0.0, 0.0, 34.192]], "elements": ["Ca", "Ca", "Ca", "Ca", "O", "O", "O", "O", "O", "O", "O", "O", "Zr", "Zr", "Zr", "Zr", "O", "O", "O", "O", "Ca", "Ca", "Ca", "Ca", "O", "O", "O", "O", "O", "O", "O", "O", "Zr", "Zr", "Zr", "Zr", "O", "O", "O", "O", "Ca", "Ca", "Ca", "Ca", "O", "O", "O", "O", "O", "O", "O", "O", "Zr", "Zr", "Zr", "Zr", "O", "O", "O", "O", "Ca", "Ca", "Ca", "Ca", "O", "O", "O", "O", "O", "O", "O", "O", "Zr", "Zr", "Zr", "Zr", "O", "O", "O", "O", "Mo", "Mo", "Mo", "Mo", "Mo", "Mo", "Mo", "Mo", "Mo", "Mo", "Mo", "Mo", "Mo", "Mo", "Mo", "Mo", "Mo", "Mo", "Mo", "Mo", "Mo", "Mo", "Mo", "Mo", "Mo", "Mo", "Mo", "Mo", "Mo", "Mo", "Mo", "Mo", "Mo", "Mo", "Mo", "Mo"], "positions_angstrom": [[-2.648, 6.112, 5.663], [2.917, 6.112, 5.663], [-0.135, 3.235, 5.663], [-0.135, 8.99, 5.663], [-2.242, 8.337, 5.5], [-2.242, 2.582, 5.5], [5.023, 5.46, 5.5], [-0.542, 5.46, 5.5], [1.742, 4.65, 7.01], [-3.823, 4.65, 7.01], [1.04, 1.773, 7.01], [1.04, 7.528, 7.01], [2.763, 2.894, 7.43], [2.763, 8.65, 7.43], [-5.546, 5.772, 7.43], [0.019, 5.772, 7.43], [-1.744, 6.832, 7.862], [3.821, 6.832, 7.862], [-1.04, 9.709, 7.862], [-1.039, 3.954, 7.862], [2.85, 5.451, 9.476], [-2.714, 5.451, 9.476], [-0.068, 8.329, 9.476], [-0.068, 2.574, 9.476], [2.183, 3.121, 9.471], [2.183, 8.876, 9.471], [-4.966, 5.999, 9.471], [0.599, 5.999, 9.471], [-1.097, 9.783, 11.0], [-1.097, 4.028, 11.0], [-1.686, 6.906, 11.0], [3.879, 6.906, 11.0], [-5.562, 5.753, 11.458], [0.003, 5.753, 11.458], [2.779, 2.876, 11.458], [2.779, 8.631, 11.458], [1.096, 1.729, 11.929], [1.096, 7.484, 11.929], [1.687, 4.607, 11.929], [-3.878, 4.607, 11.929], [-2.845, 6.049, 13.461], [2.713, 6.05, 13.461], [0.062, 3.183, 13.474], [0.08, 8.926, 13.43], [-2.185, 8.407, 13.49], [-2.187, 2.628, 13.454], [4.97, 5.498, 13.484], [-0.589, 5.527, 13.465], [1.71, 4.618, 15.042], [-3.886, 4.609, 14.994], [1.083, 1.75, 15.048], [1.077, 7.488, 14.985], [2.8, 2.874, 15.468], [-2.81, 2.87, 15.437], [0.006, -0.014, 15.469], [0.003, 5.762, 15.468], [-1.69, 6.904, 15.916], [3.878, 6.901, 15.87], [-1.11, 9.798, 16.022], [-1.113, 4.029, 15.824], [2.856, 5.481, 17.415], [-2.691, 5.405, 17.452], [-0.033, 8.287, 17.535], [-0.134, 2.589, 17.315], [2.107, 3.14, 17.522], [2.173, 8.84, 17.443], [-4.895, 6.045, 17.492], [0.63, 5.967, 17.48], [-1.169, 9.864, 19.037], [-1.16, 4.1, 18.76], [-1.629, 6.982, 18.827], [4.028, 7.012, 18.774], [-5.606, 5.714, 19.428], [-0.067, 5.658, 19.481], [2.831, 2.803, 19.383], [2.856, 8.56, 19.437], [1.279, 1.756, 20.432], [0.994, 7.541, 19.803], [1.743, 4.633, 20.081], [-3.806, 4.654, 19.78], [2.978, 12.896, 22.07], [1.85, 10.328, 21.817], [6.175, 13.544, 21.851], [1.172, 14.942, 21.904], [0.056, 12.354, 22.108], [4.362, 15.47, 22.085], [4.797, 11.001, 22.222], [-1.863, 14.2, 22.182], [2.422, 17.34, 21.959], [4.609, 13.255, 24.222], [3.337, 10.686, 24.262], [2.121, 8.136, 24.167], [2.743, 15.162, 24.15], [1.522, 12.615, 24.208], [0.261, 10.045, 24.16], [0.915, 17.109, 24.176], [-0.328, 14.518, 24.254], [-1.591, 11.96, 24.226], [3.055, 12.932, 26.411], [1.818, 10.374, 26.411], [6.146, 13.571, 26.411], [1.2, 14.85, 26.411], [-0.037, 12.292, 26.411], [4.291, 15.49, 26.411], [4.91, 11.013, 26.411], [-1.892, 14.211, 26.411], [2.436, 17.408, 26.411], [4.6, 13.251, 28.634], [3.364, 10.694, 28.634], [2.127, 8.136, 28.634], [2.746, 15.17, 28.634], [1.509, 12.612, 28.634], [0.272, 10.054, 28.634], [0.891, 17.088, 28.634], [-0.346, 14.53, 28.634], [-1.583, 11.972, 28.634]]}, "notes_on_the_results": {"warnings": ["The ceramic's top, from which the height is taken, is at its highest O, and 0.59 Å above the bare face's. Of the atoms in its outer 1 Å, 2 of 8 O have risen by 0.26 to 0.59 Å, 1 of 4 Zr has risen by 0.11 Å and 3 of 8 O have sunk by 0.19 to 0.25 Å. The rest have kept their heights within 0.1 Å."]}, "run_times": ["search of a film's placings with PET-MAD (116 atoms): 71 s on 16 vCPUs (AMD EPYC).", "r²SCAN+rVV10 relaxation of a slab, 5 runs (36 to 116 atoms): 29 to 418 s each on 16 vCPUs (AMD EPYC).", "r²SCAN+rVV10 levels of a slab (116 atoms): 85 s on 16 vCPUs (Intel Xeon)."]}